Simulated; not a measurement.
{"fragment": "Al(N(CH3)2)(C2H5)2", "formula": "AlC6H16N", "face": "Al₃Ta(110)", "about": "Part of a network of reactions for the thermal atomic layer deposition of Al3Ta on itself. The slab was cut from the crystal at rev-vdW-DF2's lattice (a = 3.846, c = 8.550 Å), and is 8.1 Å thick, with its lowest 57% of atoms held and Al outermost. In rev-vdW-DF2 it had the lowest surface energy of 23 endings of 9 low-index faces that aren't polar, each in its smallest cell, at chemical potentials midway between those of the film's equilibria with its two neighbouring solids. In rev-vdW-DF2's tests of this slab with Cl, CO and an adatom, a finer k-mesh than the energies' moved an energy of adsorption by up to 0.01 eV (0.7%), a wider cell (where the site was the same) by 0.01 eV (0.6%), and more held layers by 0.04 eV (2.3%), where the percentages are of those energies' mean size.", "method": "Plane-wave PAW DFT. rev-vdW-DF2 made the structures and vibrations, from starts that learned potentials proposed, and r²SCAN+rVV10, optB88-vdW and RPBE are single points on those structures. optB88-vdW is close kin to rev-vdW-DF2, so their agreement shows little, and RPBE has no dispersion, so it binds large fragments too weakly. A star marks what is adsorbed. Each fragment is alone in its cell on a clean face, where a film that grows is crowded and rough. Energies are electronic, with no zero-point energy unless they say so. The slab is Al66Ta18, with its lowest 48 atoms held, in a cell of 1.40 nm² by 27.5 Å, with a dipole correction. Its k-mesh is 2×2 shifted for structures and 3×3 for energies, which are extrapolated from a Gaussian smearing of 0.2 eV. Each energy had a search for lower electronic states. rev-vdW-DF2's also tested for a magnet, and the other methods have spin only where it found one. Free molecules and solids were relaxed in rev-vdW-DF2 too, in cells and meshes of their own, and each method has one cutoff for them and the slab. Atoms count as bonded within 1.22 times the sum of their covalent radii plus 0.1 Å, and hollows of different stacking aren't told apart. Wavenumbers are with the slab held still, so by the reduced mass the stretch of a bond to one of its atoms is too low, by up to about half where that atom is much the lighter.", "search": "The learned potential PET-MAD relaxed 112 starts, which were made by docking it at random sites. It then tried 96 changes to the lowest. Another learned potential relaxed 144 more starts. DFT relaxed 5 of the proposed structures.", "known_errors": ["Against 9 binding energies of H, O and small molecules on Ru, Rh and Ir, derived from measurements, the mean absolute error was 0.33 eV (29% of the mean size) in rev-vdW-DF2, 0.49 (43%) in r²SCAN+rVV10, 0.33 (29%) in optB88-vdW and 0.29 (25%) in RPBE. In rev-vdW-DF2, all of them were too strong. RPBE's error is mostly that of NH₃ and two alkanes, which it binds too weakly or not at all. In rev-vdW-DF2, 7 differences between them of over 0.2 eV (0.61 on average) were 25% off, and 100% had the right sign. So rev-vdW-DF2 missed our pass mark (0.2 eV and 25%, with differences under 50% off and 85% right in sign). Trends between faces are barely tested. No measured case had a halogen, a precursor or a large ligand, or was on Mo or a compound.", "In all 26 whole reactions that were checked against tabulated enthalpies (of metal halides, carbonyls and RuO₄), all four methods put the way from the gaseous precursor to the film too far uphill, by a mean 1.6 to 1.9 eV a molecule (47% to 57% of the mean size). Their spread doesn't show this error, and how it's shared among the steps is unknown.", "A random 75 early fragments were searched again, about three times as hard and from another seed. In rev-vdW-DF2 that found a state over 0.1 eV lower (3% of a mean formation energy) in 6 of them, by at most 0.8 eV. The larger ones among them had had about 50 to 65 starts on PET-MAD, where later ones have 112."], "first_starts_that_became_something_else_on_PET-MAD": {"Al(N(CH3)2)(C2H5)* + C2H5*": 29}, "adsorption_energy_eV": {"reaction": "Al(N(CH3)2)(C2H5)2(g) → Al(N(CH3)2)(C2H5)2*", "rev-vdW-DF2": -2.1, "r²SCAN+rVV10": -2.34, "optB88-vdW": -2.1, "RPBE": -0.55, "range": "1.79 eV, 101% of their mean size (0.24 eV without RPBE)", "signs": "agree"}, "formation_energy_eV": {"reaction": "Al(solid) + 6 CH4(g) + NH3(g) → Al(N(CH3)2)(C2H5)2* + 5.5 H2(g)", "rev-vdW-DF2": 2.36, "r²SCAN+rVV10": 2.71, "optB88-vdW": 2.11, "RPBE": 4.78, "range": "2.67 eV, 89% of their mean size (0.60 eV without RPBE)", "signs": "agree"}, "desorption": {"about": "Whole, by detailed balance with an ideal gas, assuming that every collision sticks with no barrier, on 15 sites a nm². It may react sooner. The adsorbate's atoms vibrate harmonically on a rigid slab, with imaginary modes and those under 50 cm⁻¹ raised to that, which understates the entropy of what is loosely bound.", "°C": [200, 300, 400], "rev-vdW-DF2_zero_point_change_on_adsorbing_eV": 0.02, "free_energy_of_adsorption_at_10_Pa_eV": {"rev-vdW-DF2": [-0.53, -0.21, 0.11], "r²SCAN+rVV10": [-0.76, -0.44, -0.12], "optB88-vdW": [-0.53, -0.21, 0.11]}, "log10_rate_constant_per_s": {"rev-vdW-DF2": [-1.8, 2.0, 4.6], "r²SCAN+rVV10": [-4.3, -0.1, 2.9], "optB88-vdW": [-1.8, 2.0, 4.6], "range": [2.5, 2.1, 1.7]}, "unbound_at_this_structure_or_too_weakly_bound_for_a_rate_in": ["RPBE"]}, "in_rev-vdW-DF2": {"bonded": "Al to 2 Al and 1 Ta; C to 1 Al; N to 1 Al", "bonds_to_the_slab_Å": {"Al1–Al(s)": [2.62, 2.76], "Al1–Ta(s)": [2.92], "C2–Al(s)": [2.27], "N20–Al(s)": [2.0]}, "own_bonds_Å": {"Al1–C2": 2.2, "C2–C5": 1.54, "Al1–C9": 2.0, "C9–C12": 1.53, "Al1–N20": 2.0, "C16–N20": 1.48, "N20–C21": 1.47}, "bader_charge_e": -0.83, "bader_charges_e": {"Al1": 1.66, "C2": -0.81, "C5": 0.02, "C9": -0.63, "C12": 0.03, "C16": 0.3, "N20": -1.5, "C21": 0.29}, "work_function_eV": {"clean": 4.01, "with_it": 3.58}, "d_band_centre_of_the_bonded_atoms_when_clean_eV": 0.47, "largest_move_of_a_slab_atom_Å": 0.16, "wavenumbers_cm-1": "52 61 80 94 103 124 139 149 173 186 201 206 219 233 268 276 281 289 319 338 380 451 484 511 573 585 880 892 896 930 948 983 985 1024 1072 1098 1133 1165 1169 1200 1205 1212 1357 1362 1376 1382 1386 1408 1410 1413 1435 1437 1439 1445 1452 1458 2849 2866 2876 2888 2893 2898 2920 2924 2926 2940 2946 2968 2970 2986 2990 3003", "poses_and_their_eV_above_it_on_the_structures_mesh": [["Al to 2 Al and 1 Ta; C to 1 Al; N to 1 Al", 0.0], ["Al to 2 Al and 1 Ta; N to 1 Al", 0.06], ["Al to 3 Al and 1 Ta; C to 1 Al; N to 1 Al", 0.14]], "structure_Å": "Al1 0.00 0.00 1.67; C2 -1.55 -1.39 2.37; H3 -0.84 -1.36 3.22; H4 -1.74 -2.48 2.30; C5 -2.84 -0.68 2.82; H6 -3.72 -1.00 2.23; H7 -2.78 0.41 2.70; H8 -3.08 -0.90 3.87; C9 -0.09 1.42 3.07; H10 0.81 2.04 2.92; H11 -0.93 2.11 2.83; C12 -0.19 1.00 4.54; H13 -0.15 1.86 5.23; H14 -1.13 0.46 4.75; H15 0.63 0.32 4.83; C16 1.39 -2.46 2.87; H17 0.57 -3.09 2.48; H18 2.32 -3.06 2.81; H19 1.19 -2.23 3.93; N20 1.53 -1.23 2.06; C21 2.68 -0.47 2.58; H22 2.53 -0.20 3.64; H23 3.61 -1.07 2.53; H24 2.84 0.45 2.00; Ta(s) 0.13 0.49 -1.20; Al(s) 1.58 -1.64 0.11; Al(s) -1.32 -1.65 0.13"}, "doubts": ["Some of these results are doubtful; see the notes after them."], "notes_on_the_results": {"doubts": ["In DFT 1 of its 5 starts didn't stay whole, and the lowest of those became Al(N(CH3)2)(C2H5)* + C2H5*, so this minimum may be a high and short-lived one, whose energy is no guide to how strongly the face binds it."]}, "run_times": ["a search for a fragment's poses with the learned potential PET-MAD (108 atoms): 980 s on 16 vCPUs (AMD EPYC).", "relaxations with a learned potential, and not DFT (108 atoms): 25 s on one shared H100.", "rev-vdW-DF2 relaxation of a slab, 6 runs (84 to 108 atoms): 35 to 484 s each on 16 vCPUs (AMD EPYC, Intel Xeon).", "rev-vdW-DF2 single point on a slab, with a search for lower electronic states, 3 runs (84 to 108 atoms): 17 to 232 s each on 16 vCPUs (AMD EPYC).", "r²SCAN+rVV10 single point on a slab, with a search for lower electronic states, 2 runs (84 to 108 atoms): 101 to 173 s each on 16 vCPUs (AMD EPYC).", "optB88-vdW single point on a slab, with a search for lower electronic states, 2 runs (84 to 108 atoms): 38 to 180 s each on 16 vCPUs (AMD EPYC, Intel Xeon).", "RPBE single point on a slab, with a search for lower electronic states, 2 runs (84 to 108 atoms): 43 to 190 s each on 16 vCPUs (AMD EPYC, Intel Xeon).", "rev-vdW-DF2 force constants of an adsorbate by finite differences in the DFT code, 4 runs (108 atoms): 614 to 2,827 s each on 16 vCPUs (AMD EPYC, Intel Xeon)."]}